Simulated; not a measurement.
{"formula": "Mg7NiO8", "space_group": "P4/mmm", "property": "lattice thermal conductivity", "of": {"temperature_K": 300}, "method": {"name": "the phonons' Boltzmann equation with three-phonon, four-phonon and isotope scattering but none by spins, and wave-like tunnelling between branches, on forces from r²SCAN+U", "program": "The DFT code, phono3py 4.13 and FourPhonon 1.3, with our own scripts for the force constants", "known_error": "In our test of r²SCAN near 300 K on 44 crystals that are bonded in three dimensions, it lay typically 13% above single crystals' measured values and 50% above polycrystals', and one in ten was off by a factor of 2. None of those was a metal or a magnet, or held hydrogen."}, "notes": ["The crystal is taken as perfectly ordered, and any mixing of its elements on one kind of site, as in a solid solution, would usually lower the conductivity, and greatly if their masses differ widely.", "The conductivity is a mean over directions, for the perfect lattice as it is at 0 K, whether or not that survives to this temperature.", "The force constants were fitted to the forces in 34 randomly displaced supercells, with Born charges found by perturbation theory with PBEsol+U, on the crystal as relaxed in that, with a U of 6.2 eV on Ni.", "The forces are those of the antiferromagnetic state that was calculated, at 0 K. Heat that the spins carry is left out, and so is their scattering of phonons. That scattering would lower the lattice's part, above all where the spins are disordered. In our test at 300 K, MnF₂, MnO and MnTe, and NiO and Fe₂O₃ with a U, came out at 0.7 to 1.4 times their measured conductivities, but Cr₂O₃ at 3.4 times.", "The strongest bonds set the cubic forces' share, which says little of a loosely held atom.", "The carriers' medians are weighted by the heat that each mode carries, and that of the free path needn't be the product of the other two. These medians follow whichever modes still carry the heat, so more scattering can raise them.", "Branches are counted from the lowest at each wavevector.", "The phonons' mesh has 405 wavevectors, and a listed mode's share of the heat is that of all its equivalent wavevectors together. The modes nearest Γ also stand for the longer waves that the mesh misses, so their shares, and those of the lowest frequencies, depend on the mesh.", "Tunnelling between branches is in the conductivity, and is left out of the shares of the heat and of the medians.", "The grains' walls are taken to scatter every phonon. The values by axis within one grain have the bulk crystal's tunnelling.", "This cell is nearly made up of copies of a smaller one, whose branches it folds together, so tunnelling's share isn't settled. In our test, on structures that a learned potential relaxed and with its forces, practically pure MgO, Si and AlN in cells of 16 to 64 atoms got 11 to 25% less conductivity than in their own cells, and up to 22% of it counted as tunnelling, against under 1%.", "An element's sites are numbered in the order in which the structure lists them.", "The heat capacity and the diffusivity too are the vibrations' alone.", "Wavevectors q are in the reciprocal axes of the conventional cell.", "The remaining notes are on the crystal's structure and ground state.", "In our tests on oxides of divalent Mn or Ni, the gap in r²SCAN with a U was mostly too narrow, by up to 1.8 eV.", "r²SCAN+U can choose the wrong magnetic order, or give one to a crystal that really has none."], "values": {"conductivity_W_per_m_K": 35, "conductivity_by_axis_W_per_m_K": {"a": 36, "b": 36, "c": 34}, "isotopically_pure_conductivity_W_per_m_K": 37, "conductivity_in_100_nm_grains_W_per_m_K": 15, "conductivity_by_axis_within_one_100_nm_grain_W_per_m_K": {"a": 16, "b": 16, "c": 14}, "frequency_below_which_heat_is_carried_in_100_nm_grains_cm-1": {"50%": 191, "90%": 418}, "percent_of_heat_by_the_lowest_three_branches_in_100_nm_grains": 45, "lattice_thermal_diffusivity_mm2_per_s": 11, "isochoric_heat_capacity_MJ_per_m3_K": 3.33, "heat_carriers": {"median_free_path_nm": 190, "median_speed_km_per_s": 5.8, "median_lifetime_ps": 36, "percent_of_heat_capacity_that_carries_half_the_heat": 0.35}, "frequency_below_which_heat_is_carried_cm-1": {"50%": 100, "90%": 338}, "percent_of_heat_by_frequency_cm-1": {"0 to 50": 10, "50 to 100": 39, "100 to 150": 21, "150 to 200": 8, "200 to 250": 4, "250 to 300": 4, "300 to 350": 5, "350 to 400": 4, "400 to 450": 2, "over 450": 3}, "percent_of_heat_by_branch": {"1": 22, "2": 43, "3": 9, "4": 4, "5": 3, "6": 1, "7 to 48": 18}, "modes_that_carry_the_most_heat": [{"branch": 1, "at": "q = (1/9, 0, 0)", "equivalent_wavevectors": 4, "frequency_cm-1": 53, "speed_km_per_s": 5.8, "lifetime_ps": 190, "percent_of_heat": 10.1}, {"branch": 2, "at": "q = (1/9, 0, 0)", "equivalent_wavevectors": 4, "frequency_cm-1": 53, "speed_km_per_s": 5.9, "lifetime_ps": 180, "percent_of_heat": 9.8}, {"branch": 2, "at": "q = (1/9, 0, 1/5)", "equivalent_wavevectors": 8, "frequency_cm-1": 71, "speed_km_per_s": 5.9, "lifetime_ps": 100, "percent_of_heat": 8.8}, {"branch": 1, "at": "q = (0, 0, 1/5)", "equivalent_wavevectors": 2, "frequency_cm-1": 48, "speed_km_per_s": 5.9, "lifetime_ps": 220, "percent_of_heat": 5.1}, {"branch": 2, "at": "q = (0, 0, 1/5)", "equivalent_wavevectors": 2, "frequency_cm-1": 48, "speed_km_per_s": 5.9, "lifetime_ps": 220, "percent_of_heat": 5.1}, {"branch": 2, "at": "q = (1/9, 1/9, 0)", "equivalent_wavevectors": 4, "frequency_cm-1": 75, "speed_km_per_s": 6.0, "lifetime_ps": 86, "percent_of_heat": 4.0}, {"branch": 2, "at": "q = (1/9, 0, 2/5)", "equivalent_wavevectors": 8, "frequency_cm-1": 107, "speed_km_per_s": 5.4, "lifetime_ps": 41, "percent_of_heat": 2.4}, {"branch": 3, "at": "q = (1/9, 0, 1/5)", "equivalent_wavevectors": 8, "frequency_cm-1": 109, "speed_km_per_s": 8.7, "lifetime_ps": 12, "percent_of_heat": 2.3}], "heat_capacity_weighted_anharmonic_linewidth_percent_of_frequency": 0.79, "cubic_forces_at_classical_thermal_displacements_percent_of_harmonic": 13, "four_phonon_percent_of_heat_carrying_phonons_scattering": 5, "tunnelling_percent_of_conductivity": null}, "structure": {"cell": {"a": 4.203, "c": 8.399}, "sites": [["Mg", "1a", 0, 0, 0], ["Mg", "1b", 0, 0, 0.5], ["Mg", "1c", 0.5, 0.5, 0], ["Mg", "4i", 0, 0.5, 0.2513], ["Ni", "1d", 0.5, 0.5, 0.5], ["O", "2e", 0, 0.5, 0.5], ["O", "2f", 0, 0.5, 0], ["O", "2g", 0, 0, 0.2508], ["O", "2h", 0.5, 0.5, 0.2491]], "relaxed_in": "r²SCAN+U (U = 2.4 eV on Ni)", "starting_structure": "a calculated one, made by putting other elements into a structure from the Materials Project or the Crystallography Open Database and relaxing it with the learned potential PET-OMat"}, "ground_state": {"method": "r²SCAN+U", "program": "dft", "energy_above_hull_meV_per_atom": 1, "magnetic_order": "antiferromagnetic"}, "notes_on_the_results": {"notes": ["The conductivity would be 6% higher without four-phonon scattering, and unchanged in the relaxation-time approximation.", "Our own correction for the longest sound waves, which phono3py's mesh samples poorly, gives 20% of the conductivity.", "Tunnelling isn't calculated again for the mean values without four-phonon scattering, with one isotope of each element and in grains, but is held at 0.93 W/(m K).", "By the fitted force constants, the lowest optical mode at Γ is 188 cm⁻¹, moving the atoms mostly perpendicular to c, with 53% of its kinetic energy on Ni, 29% on Mg (11% on Mg1) and 18% on O; and the lowest mode of the waves that double the cell, at Z, is 111 cm⁻¹, moving the atoms mostly perpendicular to c, with 39% of its kinetic energy on Ni, 33% on Mg (21% on Mg4 and 12% on Mg2) and 28% on O (15% on O1).", "A separate calculation of its harmonic spectrum, by frozen waves, found no imaginary mode at its own wavevectors."]}, "run_times": {"this_property": ["Drawing of randomly displaced supercells: 2 s on 4 vCPUs (AMD EPYC).", "r²SCAN+U single point, 9 runs (spin-polarised): from 3 s (128 atoms, 4 k-points) to 4 s (160 atoms, 6 k-points) on one H100 GPU, summing to 33 s.", "r²SCAN+U single point, 12 runs (spin-polarised): from 48 s (96 atoms, 4 k-points) to 3.0 min (96 atoms, 2×2×2 k-mesh) on 4 vCPUs, summing to 22 min.", "r²SCAN+U single point, 17 runs (spin-polarised): from 14 s (128 atoms, 2 k-points) to 68 s (160 atoms, 4 k-points) on 16 vCPUs, summing to 9.5 min.", "PBEsol+U single point (32 atoms, 36 k-points, spin-polarised): 9 s on 4 vCPUs (AMD EPYC 9R45).", "PBEsol+U single point (32 atoms, 150 k-points, spin-polarised): 6 s on 16 vCPUs (AMD EPYC).", "PBEsol+U relaxation (32 atoms, 36 k-points, spin-polarised, 5 steps): 10 s on 4 vCPUs (AMD EPYC 9R45).", "PBEsol+U single point with band energies, 2 runs (32 atoms, 150 k-points, spin-polarised): 3 s (bands at 66 k-points) and 3 s (bands at 90 k-points) on one H100 GPU.", "PBEsol+U single point with band energies (32 atoms, 150 k-points, bands at 39 k-points, spin-polarised): 24 s on 16 vCPUs (Intel Xeon).", "PBEsol+U DFPT permittivity and Born charges with their ground state (32 atoms, 36 k-points, 144-point k-mesh for the field's response in a reduced basis, spin-polarised): 1.7 min on one H100 GPU.", "phono3py and FourPhonon, phonon Boltzmann transport with three-phonon scattering and randomly sampled four-phonon processes, after a fit of force constants to given forces (16 atoms, 405 three-phonon q-points): 2.3 min on 16 vCPUs (AMD EPYC).", "Together these used 4.8 vCPU-hours and 2.4 min of an H100."]}}